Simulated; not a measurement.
{"formula": "CuMgPtO4", "space_group": "Imma", "property": "refractive index and optical absorption", "method": {"name": "r²SCAN by independent particles, moved to HSE06's gap, without excitons, local fields, phonons or spin–orbit coupling", "program": "dft", "known_error": "We have no test on magnets, and in our tests on 54 other crystals with direct gaps over 1.2 eV, it missed the refractive index measured below the gap by 3% on average."}, "notes": ["The onsets share the error of HSE06's gap. In our tests on nine magnetic oxides of copper, HSE06's gap was always wider than the measured one, by 1.4 eV on average.", "The remaining notes are on the crystal's structure and ground state.", "r²SCAN binds monovalent Cu in oxides too weakly against divalent Cu and the metal, by about 0.1 eV for each Cu atom in our test against measurement. So it makes Cu₂O unstable against CuO and Cu, though the real one is stable.", "r²SCAN can choose the wrong magnetic order, or give one to a crystal that really has none."], "caution": "Some of these results are doubtful; see the notes after them.", "structure": {"cell": {"a": 5.781, "b": 6.088, "c": 8.937}, "sites": [["Cu", "4c", 0.25, 0.25, 0.25], ["Mg", "4e", 0, 0.25, 0.6591], ["Pt", "4a", 0, 0, 0], ["O", "8h", 0, 0.0328, 0.2256], ["O", "8i", 0.2265, 0.25, 0.9744]], "relaxed_in": "r²SCAN", "starting_structure": "a calculated one from the Alexandria database"}, "values": {"refractive_index_at_long_wavelengths": 2.19, "electronic_permittivity": 4.81, "refractive_index_at_589_nm": 2.28, "refractive_index_at_589_nm_by_polarisation": {"along a": 2.27, "along b": 2.35, "along c": 2.23}, "birefringence_at_long_wavelengths": 0.108, "birefringence_at_589_nm": 0.122, "abbe_number": 16, "onset_of_direct_absorption_at_1_per_μm_eV": 3.27, "onset_above_band_gap_eV": 0.11, "onset_of_direct_absorption_at_10_per_μm_eV": 3.4, "direct_absorption_at_589_nm_per_μm": 0, "efficiency_of_an_ideal_solar_cell_0.5_μm_thick_by_direct_absorption_percent": 2.4}, "ground_state": {"method": "r²SCAN", "program": "dft", "energy_above_hull_meV_per_atom": 46, "magnetic_order": "antiferromagnetic"}, "notes_on_the_results": {"notes": ["Every transition is moved up by 1.67 eV, which makes the least direct gap 3.23 eV, as in HSE06. The band gap in HSE06 is 3.16 eV, and without phonons nothing is absorbed between the two.", "The transition across r²SCAN's least direct gap is forbidden or nearly so: its Kane energy 2|p|²/m is under 0.01 eV. The first transition at that point whose mean Kane energy is 1 eV or more lies 2.88 eV higher.", "Some polarisation reaches 1 per μm at 3.25 eV, and at 3.33 eV all of them do, a spread of 0.08 eV. By axis, it is first reached at 3.25 eV along a, 3.30 eV along b and 3.29 eV along c.", "Up to 10 eV, the mean ε₂, smoothed by 0.1 eV, has peaks of 2.1 at 3.5 eV, 4.7 at 5.9 eV, 5.9 at 7.2 eV and 8.0 at 8.3 eV.", "Sunlight (AM1.5G) offers 1.2 mA/cm² above the band gap of 3.16 eV, of which a film 500 nm thick on a mirror, with no reflection at its front, absorbs 0.9 by direct transitions. With only the radiative loss of a perfect absorber with that gap, a film's efficiency would be 2.4%. That is as uncertain as the absorption near the edge.", "The shift exceeds the gap that it corrects, so the strength of the absorption near the edge is uncertain. Where that absorption is strong, the index is uncertain too, even at long wavelengths. In a magnet one shift for all transitions is crude, and those within an ion's own shell, which colour many such crystals, are missing. Its magnetic order, with its orbitals, has less symmetry than the given structure, and so adds to any difference between polarisations. Domains, or warmth, would average that part out. If p, d or f levels of Pt form a band edge, spin–orbit coupling mixes them, which can brighten a weak or forbidden transition, though not one that parity forbids, and can shrink the spread between polarisations.", "The order of its spins splits polarisations that the given structure makes alike, so the spread of the onsets is unsure, and the birefringence may owe something to that order.", "The remaining notes are on the crystal's structure and ground state.", "Without a U, the gap in r²SCAN of a compound with moments on an open d shell can be several times too narrow."]}, "run_times": {"this_property": ["HSE06 single point with band energies (28 atoms, 30 k-points, bands at 4 k-points, spin-polarised): 99 s on 16 vCPUs (AMD EPYC).", "r²SCAN single point with independent-particle optics (28 atoms, 180 k-points, 235 bands, k·p interpolation between the k-points, spin-polarised): 3.6 min on 16 vCPUs (AMD EPYC).", "r²SCAN single point with independent-particle optics (28 atoms, 180 k-points, 1 k-point for the optics, 58 empty bands, spin-polarised): 2.6 min on 16 vCPUs (AMD EPYC).", "Together these used 2.1 vCPU-hours."]}}